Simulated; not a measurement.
{"formula": "Sr2CaPd7Pt2", "space_group": "R-3m", "property": "plasma frequency and Fermi velocity", "method": {"name": "r²SCAN", "program": "The DFT code and BoltzTraP2 26.3.1", "known_error": "In our tests on 28 metals, its plasma frequencies missed the measured ones by 13% in the median and were mostly too high, most of all in the magnets Fe and FeSn, at 1.7 and 2.6 times the measured."}, "notes": ["BoltzTraP2 interpolated the bands from 663 irreducible k-points. The sums over the Fermi surface are at 300 K, without spin–orbit coupling. The plasma frequency is Drude's, unscreened. All electrons are taken to have one mean free path λ, which isn't calculated. Correlations that make electrons heavier are left out.", "These are the figures of the magnetic order that is given, and can change much with that order."], "caution": "The crystal's structure or ground state is in some doubt; see the notes after the results.", "values": {"plasma_frequency_eV": 2.68, "rms_fermi_velocity_1e5_m_per_s": 2.42, "resistivity_times_mean_free_path_1e-16_ohm_m2": 20.8, "lowest_plasma_frequency_eV": 2.43, "highest_plasma_frequency_eV": 2.8, "resistivity_times_mean_free_path_along_best_axis_1e-16_ohm_m2": 19.5, "resistivity_times_mean_free_path_along_worst_axis_1e-16_ohm_m2": 24.3, "spin_polarisation_of_current_percent": -21}, "structure": {"cell": {"a": 5.437, "c": 26.816}, "sites": [["Sr", "6c", 0, 0, 0.1389], ["Ca", "3a", 0, 0, 0], ["Pd", "3b", 0, 0, 0.5], ["Pd", "18h", 0.166, 0.834, 0.2516], ["Pt", "6c", 0, 0, 0.3327]], "relaxed_in": "r²SCAN", "starting_structure": "a calculated one from the Open Quantum Materials Database"}, "ground_state": {"method": "r²SCAN", "program": "dft", "energy_above_hull_meV_per_atom": 95, "magnetic_order": "ferromagnetic", "kind_of_order_is_decided_in_this_method": false}, "notes_on_the_results": {"notes": ["The plasma frequency is 2.80 eV in the ab plane and 2.43 along c, with a root mean square of 2.68.", "The resistivity times λ is 19.5 × 10⁻¹⁶ Ω m² in the ab plane and 24.3 along c, with a harmonic mean of 20.8.", "The mean plasma frequency is 1.69 eV for the majority spin and 2.08 eV for the minority spin, which add in squares. In these sums the two spins have 0.58 and 0.32 states per eV and atom, with root-mean-square velocities of 1.90 and 3.14 × 10⁵ m/s. With one relaxation time, the current's spin polarisation is 21%, in favour of the minority spin.", "The remaining notes are on the crystal's structure and ground state.", "The magnetic order is undecided, since the lowest states are too close to rank with confidence. DFT often gives a metal weak moments that the real one lacks, so this one's may not be real.", "The moments vanish in a run with spin–orbit coupling, so the magnetic order that is given may exist only without it."]}, "run_times": {"this_property": ["r²SCAN single point with band energies, 8 runs (12 atoms, 500 k-points, spin-polarised): from 34 s (bands at 48 k-points) to 1.7 min (bands at 320 k-points) on 16 vCPUs (Intel Xeon), summing to 8.7 min.", "BoltzTraP2, band interpolation and Boltzmann transport, 4 runs (12 atoms, 15 bands): from 6 s (48 irreducible k-points) to 9 s (663 irreducible k-points) on 4 vCPUs (AMD EPYC), summing to 28 s.", "Together these used 2.4 vCPU-hours."]}}